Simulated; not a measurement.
{"formula": "DyMn2O5", "space_group": "Pbam", "property": "refractive index and optical absorption", "method": {"name": "r²SCAN+U by independent particles, moved to HSE06's gap, without excitons, local fields, phonons or spin–orbit coupling", "program": "our DFT code", "known_error": "We have no test on magnets or with 4f electrons held in the core, and in our tests on 54 other crystals with direct gaps over 1.2 eV, it missed the refractive index measured below the gap by 3% on average."}, "notes": ["The onsets share the error of HSE06's gap. In our tests on 44 magnetic insulators of 3d metals, HSE06 missed the measured gap, mostly an edge of absorption, by 0.7 eV on average, and was usually too wide.", "The remaining notes are on the crystal's structure and ground state.", "Dy is calculated as trivalent, with its 4f electrons held in the core, so their moment and levels are left out. Its PAW file is pslibrary's, regenerated with an added f projector that was set by agreement with VASP.", "In our tests on oxides, the gap in r²SCAN with a U missed measured ones by 0.5 eV on average, and was about as often too wide as too narrow.", "r²SCAN+U can choose the wrong magnetic order, or give one to a crystal that really has none."], "structure": {"cell": {"a": 7.243, "b": 8.485, "c": 5.684}, "sites": [["Dy", "4g", 0.1369, 0.3287, 0], ["Mn", "4e", 0, 0, 0.2546], ["Mn", "4h", 0.0869, 0.6509, 0.5], ["O", "4f", 0, 0.5, 0.271], ["O", "4g", 0.163, 0.056, 0], ["O", "4h", 0.1513, 0.0676, 0.5], ["O", "8i", 0.1055, 0.7939, 0.2423]], "relaxed_in": "r²SCAN+U (U = 1.7 eV on Mn)", "starting_structure": "a calculated one from the Materials Project"}, "values": {"refractive_index_at_long_wavelengths": 2.26, "electronic_permittivity": 5.1, "refractive_index_at_589_nm": 2.36, "refractive_index_at_589_nm_by_polarisation": {"along a": 2.25, "along b": 2.39, "along c": 2.43}, "birefringence_at_long_wavelengths": 0.17, "birefringence_at_589_nm": 0.184, "abbe_number": 17, "onset_of_direct_absorption_at_1_per_μm_eV": 3.39, "onset_above_band_gap_eV": 0.32, "onset_of_direct_absorption_at_10_per_μm_eV": 3.7, "direct_absorption_at_589_nm_per_μm": 0, "efficiency_of_an_ideal_solar_cell_0.5_μm_thick_by_direct_absorption_percent": 2.1}, "ground_state": {"method": "r²SCAN+U", "program": "our DFT code", "energy_above_hull_meV_per_atom": 0, "magnetic_order_without_4f_moments": "antiferromagnetic"}, "notes_on_the_results": {"notes": ["Every transition is moved up by 1.33 eV, which makes the least direct gap 3.12 eV, as in HSE06. The band gap in HSE06 is 3.08 eV, and without phonons nothing is absorbed between the two.", "The transition across r²SCAN+U's least direct gap is forbidden or nearly so: its Kane energy 2|p|²/m is under 0.01 eV. The first transition at that point whose mean Kane energy is 1 eV or more lies 1.67 eV higher.", "Some polarisation reaches 1 per μm at 3.28 eV, and at 3.51 eV all of them do, a spread of 0.23 eV. By axis, it is first reached at 3.44 eV along a, 3.51 eV along b and 3.28 eV along c.", "Up to 10 eV, the mean ε₂, smoothed by 0.1 eV, has a peak of 6.5 at 6.2 eV.", "Sunlight (AM1.5G) offers 1.5 mA/cm² above the band gap of 3.08 eV, of which a film 500 nm thick on a mirror, with no reflection at its front, absorbs 0.8. With only the radiative loss of a perfect absorber with that gap, a film's efficiency would be 2.1%.", "In a magnet one shift for all transitions is crude, and those within an ion's own shell, which colour many such crystals, are missing. Its magnetic order, with its orbitals, has less symmetry than the given structure, and so adds to any difference between polarisations. Domains, or warmth, would average that part out. The 4f electrons of Dy are held in the core, so every transition from or to them is missing, and the real crystal can absorb light below these onsets."]}, "run_times": {"this_property": ["Our DFT code, HSE06 single point with band energies (64 atoms, 8 k-points, bands at 7 k-points, spin-polarised): 22 min on 32 vCPUs (AMD EPYC).", "Our DFT code, r²SCAN+U single point with independent-particle optics (64 atoms, 64 k-points, 283 empty bands, k·p interpolation between the k-points, spin-polarised): 86 min on 32 vCPUs (Intel Xeon).", "Our DFT code, r²SCAN+U single point with independent-particle optics (64 atoms, 64 k-points, 1 k-point for the optics, 205 empty bands, spin-polarised): 9.7 min on 16 vCPUs (Intel Xeon).", "Together these used 60 vCPU-hours."]}}